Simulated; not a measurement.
{"formula": "Ca2Ni2Zn", "space_group": "Immm", "property": "Bader charges", "method": {"name": "r²SCAN, with Bader's analysis of the density", "program": "our DFT code", "known_error": "In our tests on over 100 crystals, our DFT code's and VASP's mean charges of an element differed by 0.01 e in the median, and by about 0.3 e at most, in perchlorates, where our DFT code's match a calculation with all the electrons."}, "notes": ["A Bader charge is not an oxidation state: in a salt it's usually smaller, and in an alloy it also counts how the atoms share the space.", "Our own script averages the atoms' charges, and gives any maximum of the density on a bond between two like atoms of a non-metal or metalloid to those atoms.", "Electrons between the atoms, as in an electride, count as an atom's unless the density has a maximum there."], "values": {"mean_charges_e": {"Ca": 1.27, "Ni": -1.01, "Zn": -0.52}, "mean_basin_volumes_Å3": {"Ca": 14.5, "Ni": 22.0, "Zn": 21.5}}, "structure": {"cell": {"a": 4.124, "b": 5.243, "c": 8.747}, "sites": [["Ca", "4i", 0, 0, 0.3032], ["Ni", "4g", 0, 0.2572, 0], ["Zn", "2b", 0, 0.5, 0.5]], "relaxed_in": "r²SCAN", "starting_structure": "a calculated one from the Open Quantum Materials Database"}, "ground_state": {"method": "r²SCAN", "program": "our DFT code", "energy_above_hull_meV_per_atom": 0, "magnetic_order": "none"}, "run_times": {"this_property": ["Our DFT code, r²SCAN single point with Bader charges (5 atoms, 960 k-points): 22 s on 4 vCPUs (AMD EPYC)."]}}